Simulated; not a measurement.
{"formula": "Cu6TaVS8", "space_group": "P-4m2", "property": "effective masses", "method": {"name": "r²SCAN without spin–orbit coupling or phonons, as the bare bands' conductivity masses, averaged over each edge's carriers at 300 K", "program": "The DFT code and BoltzTraP2 26.3.1", "known_error": "In our tests against HSE06 with spin–orbit coupling, r²SCAN's mean masses were 8% off for the electrons of 12 semiconductors and 13% off for the holes of nine, which were mostly too light."}, "notes": ["A carrier's mass is the harmonic mean over directions.", "The distance to the next band is the least at one k-point, among the states within 0.1 eV of the edge.", "Spin–orbit coupling on its heavy atoms can change the masses markedly.", "Spin–orbit coupling splits a degenerate valence top, and can make the holes' density-of-states mass lighter.", "The calculated cell is nearly 8 copies of a smaller one. That folds the bands, so the next band can be the same one, brought from another wavevector.", "The remaining notes are on the crystal's structure and ground state.", "r²SCAN puts Cu's and Ag's filled d levels too high, so such a compound's gap is typically 0.6 to 1.1 eV too narrow, and can close."], "structure": {"cell": {"a": 7.685, "c": 5.438}, "sites": [["Cu", "1a", 0, 0, 0], ["Cu", "1b", 0.5, 0.5, 0], ["Cu", "4i", 0.2461, 0.2461, 0.5], ["Ta", "1c", 0.5, 0.5, 0.5], ["V", "1d", 0, 0, 0.5], ["S", "4j", 0.2336, 0, 0.2647], ["S", "4k", 0.2546, 0.5, 0.2562]], "relaxed_in": "r²SCAN", "starting_structure": "a calculated one from the Materials Project"}, "values": {"electron_mass_mₑ": 2.1, "electron_masses_by_direction_mₑ": {"in the ab plane": 2.1, "along c": 2.0}, "electron_density_of_states_mass_mₑ": 1.9, "effective_density_of_conduction_states_at_300_K_per_cm3": 6.7e+19, "distance_to_the_next_conduction_band_eV": 0.02, "hole_mass_mₑ": 0.94, "hole_masses_by_direction_mₑ": {"in the ab plane": 0.97, "along c": 0.88}, "hole_density_of_states_mass_mₑ": 2.1, "effective_density_of_valence_states_at_300_K_per_cm3": 7.8e+19, "distance_to_the_next_valence_band_eV": 0.0}, "ground_state": {"method": "r²SCAN", "program": "dft", "energy_above_hull_meV_per_atom": 0, "magnetic_order": "none"}, "notes_on_the_results": {"notes": ["Two bands meet at the valence top."]}, "run_times": {"this_property": ["r²SCAN single point with band energies (16 atoms, 45 k-points, bands at 27 k-points): 26 s on 4 vCPUs (AMD EPYC).", "r²SCAN single point with band energies, 5 runs (16 atoms, 45 k-points): from 10 s (bands at 50 k-points) to 1.8 min (bands at 238 k-points) on 16 vCPUs (AMD EPYC), summing to 4.1 min.", "BoltzTraP2, band interpolation and Boltzmann transport (16 atoms, 7 bands, 426 irreducible k-points): 12 s on 4 vCPUs (AMD EPYC).", "Together these used 68 vCPU-minutes."]}}